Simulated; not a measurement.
{"formula": "YHfPt2", "space_group": "P2_1/m", "property": "orbital make-up of the electronic states", "method": {"name": "r²SCAN, with Löwdin's projections of the states", "program": "our DFT code", "known_error": "In our tests on 61 crystals, our DFT code and VASP agreed within 0.05 eV on a centre and 1 point on a share nine times in ten, but another choice of orbitals often changes a share by 10 to 60% of itself, and typically moves a centre by 0.1 eV, or by 0.3 for an early metal's d and 0.7 for a metal's p."}, "notes": ["Our DFT code projects the states on free atoms' orbitals, made orthogonal by Löwdin's method, and our own script averages over energy, so counts and shares are approximate.", "A shell's centre is the mean energy of the middle 80% of its filled states, over all its element's atoms, and its marks are the means around their 10% and 90% points. Its count includes its share of the bonds, so a formally empty shell has one too.", "Energies are from the Fermi level, and states are counted down to −12 eV, or −17 for Y 4d and Hf 5d. A shell may have gaps between its marks, so its centre is a mean and needn't be a level. Weight in a distant band can pull a mark far out, and the centre too.", "Densities of states are of both spins, and are converged to about 5%, except beside narrow peaks and in dips. Those at the Fermi level are averaged over about 0.1 eV, so beside a steep edge they take in its tail.", "The rest of the states lies in shells that aren't named, such as most elements' outer s, or in no orbital, as between the atoms. Most metals' empty p shells aren't projected on, so their neighbours' counts and shares take in part of that weight.", "The d shell of Y is wide enough to take in part of the neighbours' states, so its weight in the filled states and at the Fermi level can be too high.", "These states are calculated without spin–orbit coupling, which would split Hf 5d and Pt 5d."], "structure": {"cell": {"a": 5.692, "b": 4.46, "c": 6.834, "beta": 110.15}, "sites": [["Y", "2e", 0.18, 0.25, 0.4037], ["Hf", "2e", 0.6388, 0.25, 0.8933], ["Pt", "2e", 0.117, 0.25, 0.8933], ["Pt", "2e", 0.6306, 0.25, 0.2791]], "relaxed_in": "r²SCAN", "starting_structure": "a calculated one from the Alexandria database"}, "values": {"filled_shells": {"Y 4d": {"electrons_per_atom": 2.0, "centre_eV": -2.58, "lower_mark_eV": -5.3, "upper_mark_eV": -0.4}, "Hf 5d": {"electrons_per_atom": 2.9, "centre_eV": -3.34, "lower_mark_eV": -5.6, "upper_mark_eV": -0.5}, "Pt 5d": {"electrons_per_atom": 8.9, "centre_eV": -3.9, "lower_mark_eV": -5.3, "upper_mark_eV": -2.5}}, "states_at_the_fermi_level_per_eV_per_atom": 0.42, "mean_states_per_eV_per_atom_in_ranges_from_the_fermi_level": {"−1.5 to 0 eV": 0.47, "−0.3 to 0 eV": 0.48, "0 to 0.3 eV": 0.44, "0 to 1.5 eV": 0.69}, "shares_at_the_fermi_level_percent": {"Hf 5d": 31, "Y 4d": 28, "Pt 5d": 15, "the rest": 25}, "states_at_the_fermi_level_per_eV_per_atom_of_its_element": {"Y 4d": 0.48, "Hf 5d": 0.53, "Pt 5d": 0.13}}, "ground_state": {"method": "r²SCAN", "program": "our DFT code", "energy_above_hull_meV_per_atom": 71, "magnetic_order": "none"}, "notes_on_the_results": {"notes": ["Within 1.5 eV of the Fermi level the density of states, per eV and atom and averaged over about 0.1 eV, is highest (1.27) at +1.25 eV. Within 1.5 eV of the Fermi level it is lowest (0.26) at −1.45 eV."]}, "run_times": {"this_property": ["Our DFT code, r²SCAN single point with density of states (8 atoms, 336 k-points, 1,800-point k-mesh for the density of states): 38 s on 16 vCPUs (AMD EPYC)."]}}